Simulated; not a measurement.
{"film": "amorphous In–W oxide (In:W = 14:1)", "defect": "an oxygen vacancy", "method": "Plane-wave PAW DFT in our DFT code, at the one k-point (¼, ¼, ¼) and at the film's own fixed lattice. r²SCAN found the structures, with the middle of a smooth cutoff at 330 eV in the searches and then at 540 eV. HSE06, DD-PBE0 and HISS are single points at those structures, at 510 eV. DD-PBE0 has 1/ε∞ = 0.24 of exact exchange, by the film's calculated ε∞, and HISS is a double range-separated hybrid. An even number of electrons was relaxed without spin, and then tested for a lower magnetic state in r²SCAN, but in the hybrids' single points only at saddles with a narrow gap, and where W has about a fifth or more of r²SCAN's highest filled level. \"HSE06, relaxed\" is no single point, but has each structure converged again in HSE06. At each charge DFT relaxed starting structures about the site, and for a full shell that stayed there a learned potential proposed more. The lowest form at the site was taken, which needn't be the lowest in the cell. Where hops were searched, it then settled, step by step, into any lower minimum that it reaches with its electrons kept, either over less than 0.2 eV or, if that minimum is no hop away, by a way no higher than its lowest hop. Values are for the settled form unless they say otherwise. No search was made for single electrons on one or two W ions, which r²SCAN may not hold. A vacancy lies at that O site of the perfect film which is left over when all O are matched to those by the least movement, so it can move while trapped electrons stay on some of the same metals. An ionised one often settles at another site, and its main level then includes that move. Annealing, which wasn't done, would let an ionised one find lower sites and the glass close up further about it, and so raise its levels. Where no other start held two electrons, some moved metals or an O by 1 to 3 Å to make room for them, and how fast such a form arises is unknown. A formation energy has the Fermi level at the conduction edge, counts O from ½O₂ and H from ½H₂ at rest, and has Kumagai and Oba's correction for a charge's images. A level (q/q′) is the Fermi level at which those charges tie. Levels are counted from the same method's conduction edge in the perfect cell, with its atoms at rest, so a negative one is in the gap and a positive one in the band. A hop moves an O or H by over 1.5 Å to another site, or changes what an H is bonded to. It keeps any trapped electrons at every minimum and saddle on its way, and in r²SCAN has a barrier back of at least 0.15 eV. Its barrier is r²SCAN's highest saddle over the start, with no zero-point energy or correction for images. Where it has several, those within 0.1 eV of that one were tested too, and some lower ones, as where its prefactor is large. Its rate adds the waiting time over any of them that lengthens the wait by a quarter or more in some method. An untested one may still be the slowest. A rate is along that one way, and counts no time in any minimum but the start. A hop's end may fall further. A single hop may be undone, so these aren't the activation energies of diffusion. Rates are from harmonic transition-state theory with quantum modes and no thermal expansion, times Skodje and Truhlar's tunnelling factor for a parabolic barrier. A prefactor is one saddle's rate divided by exp(−barrier/kT), so it includes the zero-point energy, which the barrier leaves out. Every method's rate has r²SCAN's prefactor, in which any other mode within 15 cm⁻¹ of zero counts as 15. A site that has no such form, as one that traps nothing, has no value. A hop is a site's lowest of its sort in r²SCAN, even where the defect would sooner ionise. A site has no value where none of that sort was converged, and may have none where its search suggests a lower one, so those that have one needn't be typical. Nor has it one in a method in which the hop is shallow, with a filled level at its start or a counted saddle over the conduction edge or within 0.3 eV of it. Two sites of a cell that give the same values, as where they lead to one form, count once. Each quantity is over the sites that have it in all the methods shown, and a method that lacks over a fifth of its sites isn't shown. Sites are grouped by the metals about the vacant site, the hydroxyl's O or the hydride, and for a level about the O that was taken out.", "film's_making": "The film is modelled by 6 cubic and periodic cells of 156 atoms, with no surface and no hydrogen of their own. They're fully oxidised (In at +3, W at +6), so no cation dopes them, and they have no carriers. A learned potential cooled each from a melt, at 30 K/ps from 1,900 to 700 K, at no pressure. Its cations began mixed at random, and cells so small can't show whether they would separate. 1 more of this film's cells was dropped for beginning to crystallise. r²SCAN relaxed the cells to zero pressure, though a cube keeps a shear stress, mostly of 1 to 2 GPa, and aged them: it put a vacancy (neutral, and +2) or a proton at each O, or a hydride beside each metal atom, relaxed, undid that and relaxed again, and kept forms that were over 0.04 eV lower with no O–O or metal–metal bond. A wider search can still find lower ones. A sputtered or ALD film isn't made so, and its structure may differ.", "known_errors": {"levels": "A random sample of defects was repeated, across some tens of amorphous oxides of In or Sn with various other cations. At the same structures, 34 r²SCAN levels differed in VASP by 0.03 eV, and 70 formation energies by 0.05 (root mean squares; 2 and 4% of the gap). From each method's conduction edge, 136 levels lay on average 0.53 eV higher in r²SCAN than in the RPA with G₀W₀'s edge, and 0.38 higher in HSE06 (20 and 14% of G₀W₀'s gap). DD-PBE0's and HISS's differed from the RPA's by 2 and 4% of it (root mean squares), though their gaps are 19 and 23% wider. None of those was a one-electron level, or that of a hydroxyl's own search. The following tests are of the same methods in amorphous In–Ga–Zn oxides, and not in this film. At 34 sites r²SCAN's search was repeated with twice the effort and another seed. Of their 60 forms, 49 kept their energy within 0.05 eV. Seven came out lower, by up to 0.4 eV (about 30% of r²SCAN's gap), and four higher, by up to 0.75. Forms in five compositions were relaxed again in cells eight times as large, in r²SCAN at the lower cutoff and with no new search. Some bare vacancies then gave their electrons to the band, and fell by 0.4 to 1.5 eV (30% of r²SCAN's gap or more), so the small cell can hold forms that a film wouldn't. They were all three neutral ones whose filled level lay within 0.3 eV of the conduction edge, three of 13 from there to 0.7, and seven of nine at +1 within 0.6, but none of 13 deeper forms. With electrons kept at the defect, 39 levels moved by 0.05 eV (root mean square; 4% of that gap), and 81 formation energies by 0.06, but 20 others, in which more than five atoms move over 0.5 Å, by 0.18 (15%). Where the ionised vacancy barely stays at its site, how far it settles depends on the search. ", "hops": "A random sample of defects was repeated, across some tens of amorphous oxides of In or Sn with various other cations. At the same structures, 55 r²SCAN barriers differed in VASP by 0.04 eV (root mean square; 5% of their mean). Against the RPA at the same structures, 227 barriers differed by 14% of their mean in r²SCAN, 8% in HSE06, 7% in DD-PBE0 and 18% in HISS (root mean squares). On average r²SCAN's were 7% lower, and HISS's 7% higher. The following tests are of the same methods in amorphous In–Ga–Zn oxides, and not in this film. At 34 sites r²SCAN's search was repeated with twice the effort and another seed. Of their 50 lowest barriers, 37 stayed within 0.05 eV. The rest moved by a median of 24%, and three several-fold, mostly as the defect began in another form. At the full cutoff and with opposite finite differences, 12 hops' r²SCAN prefactors moved by 0.08 of a decade (root mean square; 20%), but the harmonic approximation itself wasn't tested. Converged again in cells eight times as large, in r²SCAN at the lower cutoff, 61 barriers moved by 0.10 eV (root mean square; 12% of their mean), and most where the defect rearranges the film widely. Nine more had saddles whose filled level lay over r²SCAN's conduction edge or within 0.3 eV of it, and at least four of those ionised. Even with their electrons kept at the defect, the nine fell by 25% on average (17% in HSE06 at those structures), and two by over 75%. "}, "lab_check": {"levels": "Nothing that this method gives for defects in this film has been checked against measurements. Against six measured amorphous oxides with Sn or Mg, HSE06's gaps were on average 31% too narrow, and HISS's and DD-PBE0's 12 and 15% off (root mean squares). What follows is of the same method in oxides of In, Ga and Zn alone. We found no measured thermodynamic level or formation energy of this defect in an amorphous film, so those and their trends with composition are unchecked. In crystalline ZnO, each method makes the vacancy deep, with no stable +1 charge, as is observed. Its filled level's depth there was 32% (1.0 eV) less than its absorption peak's energy in HSE06, which misses our bar of 0.8 eV, and 9 to 11% less in DD-PBE0 and HISS. With no bar set, 53 neutral vacancies' filled levels in amorphous InGaZnO₄ were compared with the mean optical depths of states in two sorts of transistor, which were put down to vacancies only by comparison with DFT. On average HSE06's were 17 and 31% too shallow, DD-PBE0's 36 and 13% too deep, and HISS's within 15%. HSE06's gap of amorphous InGaZnO₄ is 21% under measured ones, and DD-PBE0's and HISS's are 8 to 9% over.", "hops": "Nothing that this method gives for defects in this film has been checked against measurements. Against six measured amorphous oxides with Sn or Mg, HSE06's gaps were on average 31% too narrow, and HISS's and DD-PBE0's 12 and 15% off (root mean squares). What follows is of the same method in oxides of In, Ga and Zn alone. We found no measured barrier or rate that is known to be this defect's, so these values are unchecked. Models of films' anneals and transistors' drift that were built on like calculations have missed their tests against measurements."}, "density_g/cm³": 7.04, "sites": "24 in 6 cells, each chosen at random, apart from its cell's others", "of_which_are_in_a_lower_form_of_their_cell,_to_which_the_defect_led,_and_needn't_be_typical": 4, "mean_gap_eV": {"r²SCAN": 1.26, "HSE06": 2.21, "DD-PBE0": 2.82, "HISS": 3.15, "HSE06, relaxed": 2.29}, "other_sites_by_their_stable_charge_at_the_conduction_edge,_before_any_hop": {"r²SCAN": {"+2": 17, "0": 1}, "HSE06": {"+2": 15, "0": 3}, "DD-PBE0": {"+2": 12, "0": 6}, "HISS": {"+2": 12, "0": 6}, "HSE06, relaxed": {"+2": 11, "0": 1}}, "sites_whose_lowest_way_out_found_in_r²SCAN_is_to_ionise,_by_charge": {"0": 18}, "the level (+2/0) from the conduction edge, in eV": {"sites": 18, "mean": {"r²SCAN": 0.79, "HSE06": 0.62, "DD-PBE0": 0.35, "HISS": 0.32}, "standard_deviation": {"r²SCAN": 0.59, "HSE06": 0.57, "DD-PBE0": 0.58, "HISS": 0.59}, "least": {"r²SCAN": -0.01, "HSE06": -0.15, "DD-PBE0": -0.43, "HISS": -0.49}, "most": {"r²SCAN": 1.88, "HSE06": 1.72, "DD-PBE0": 1.46, "HISS": 1.47}, "HSE06's_mean_by_the_metals": {"In3": "0.27 at 5 sites", "In4": "0.59 at 8 sites"}, "note": "It leaves out the 6 at which r²SCAN traps nothing, which probably lowers it. At 3 of the film's sites the form at charge 0 lies over 1 eV above another trap that its search found, and such sites raise the mean. At 7 of those 18 sites it rests on a form that is shallow in r²SCAN, with a filled level over the conduction edge or within 0.3 eV of it, and half or more of such forms ionised in a larger cell of an In–Ga–Zn oxide."}, "the level (+2/0) from the conduction edge once each charge has made the most downhill of its lowest few hops, if any, in eV": {"sites": 18, "mean": {"r²SCAN": 0.92, "HSE06": 0.76, "DD-PBE0": 0.49, "HISS": 0.47}, "standard_deviation": {"r²SCAN": 0.5, "HSE06": 0.48, "DD-PBE0": 0.48, "HISS": 0.48}, "least": {"r²SCAN": -0.01, "HSE06": -0.15, "DD-PBE0": -0.43, "HISS": -0.48}, "most": {"r²SCAN": 1.88, "HSE06": 1.72, "DD-PBE0": 1.46, "HISS": 1.47}, "HSE06's_mean_by_the_metals": {"In3": "0.63 at 5 sites", "In4": "0.64 at 8 sites"}, "note": "It leaves out the 6 at which r²SCAN traps nothing, which probably lowers it. At 3 of the film's sites the form at charge 0 lies over 1 eV above another trap that its search found, and such sites raise the mean. At 7 of those 18 sites it rests on a form that is shallow in r²SCAN, with a filled level over the conduction edge or within 0.3 eV of it, and half or more of such forms ionised in a larger cell of an In–Ga–Zn oxide."}, "the formation energy at charge +2, in eV": {"sites": 21, "mean": {"r²SCAN": 2.0, "HSE06": 2.04, "DD-PBE0": 2.6, "HISS": 3.1, "HSE06, relaxed": 2.11}, "standard_deviation": {"r²SCAN": 0.47, "HSE06": 0.47, "DD-PBE0": 0.47, "HISS": 0.52, "HSE06, relaxed": 0.49}, "least": {"r²SCAN": 1.29, "HSE06": 1.2, "DD-PBE0": 1.76, "HISS": 2.12, "HSE06, relaxed": 1.15}, "most": {"r²SCAN": 2.91, "HSE06": 2.94, "DD-PBE0": 3.49, "HISS": 4.05, "HSE06, relaxed": 3.0}, "HSE06's_mean_by_the_metals": {"In3": "2.13 at 6 sites", "In4": "2.02 at 10 sites", "InW": "1.89 at 3 sites"}}, "the formation energy at charge 0, in eV": {"sites": 18, "mean": {"r²SCAN": 3.63, "HSE06": 3.37, "DD-PBE0": 3.39, "HISS": 3.84}, "standard_deviation": {"r²SCAN": 0.85, "HSE06": 0.82, "DD-PBE0": 0.83, "HISS": 0.84}, "least": {"r²SCAN": 2.39, "HSE06": 2.15, "DD-PBE0": 2.14, "HISS": 2.59}, "most": {"r²SCAN": 5.64, "HSE06": 5.42, "DD-PBE0": 5.45, "HISS": 6.1}, "HSE06's_mean_by_the_metals": {"In2W": "4.51 at 3 sites", "In3": "2.96 at 5 sites", "In4": "3.10 at 9 sites"}, "note": "At 3 of the film's sites the form at charge 0 lies over 1 eV above another trap that its search found, and such sites raise the mean. At 7 of those 18 sites it rests on a form that is shallow in r²SCAN, with a filled level over the conduction edge or within 0.3 eV of it, and half or more of such forms ionised in a larger cell of an In–Ga–Zn oxide."}, "the trapped electrons' Kohn–Sham level, where it's the highest filled one, at charge 0, from the conduction edge, in eV": {"sites": 18, "mean": {"r²SCAN": -0.41, "HSE06": -0.86, "DD-PBE0": -1.44, "HISS": -1.31}, "standard_deviation": {"r²SCAN": 0.31, "HSE06": 0.4, "DD-PBE0": 0.42, "HISS": 0.51}, "least": {"r²SCAN": -1.09, "HSE06": -1.73, "DD-PBE0": -2.33, "HISS": -2.4}, "most": {"r²SCAN": 0.1, "HSE06": -0.14, "DD-PBE0": -0.69, "HISS": -0.34}, "HSE06's_mean_by_the_metals": {"In2W": "-0.79 at 3 sites", "In3": "-0.73 at 5 sites", "In4": "-0.97 at 9 sites"}, "note": "It leaves out any site whose level is buried in the valence band in one of these methods, and so may be too shallow. At 7 of those 18 sites it rests on a form that is shallow in r²SCAN, with a filled level over the conduction edge or within 0.3 eV of it, and half or more of such forms ionised in a larger cell of an In–Ga–Zn oxide."}, "the level (+2/0) from the conduction edge with both charges at the chosen site, before any settling elsewhere, in eV": {"sites": 14, "mean": {"r²SCAN": 0.39, "HSE06": 0.23, "DD-PBE0": -0.04, "HISS": -0.08}, "standard_deviation": {"r²SCAN": 0.3, "HSE06": 0.29, "DD-PBE0": 0.29, "HISS": 0.31}, "least": {"r²SCAN": 0.02, "HSE06": -0.13, "DD-PBE0": -0.4, "HISS": -0.49}, "most": {"r²SCAN": 1.0, "HSE06": 0.77, "DD-PBE0": 0.51, "HISS": 0.42}, "HSE06's_mean_by_the_metals": {"In3": "0.22 at 5 sites", "In4": "0.23 at 7 sites"}, "note": "It leaves out the 6 at which r²SCAN traps nothing, which probably lowers it. At 3 of the film's sites the form at charge 0 lies over 1 eV above another trap that its search found, and such sites raise the mean. At 4 of those 14 sites it rests on a form that is shallow in r²SCAN, with a filled level over the conduction edge or within 0.3 eV of it, and half or more of such forms ionised in a larger cell of an In–Ga–Zn oxide."}, "the barrier of the lowest hop found at charge +2 (the vacancy moves), in eV": {"sites": 17, "mean": {"r²SCAN": 0.53, "HSE06": 0.52, "DD-PBE0": 0.52, "HISS": 0.51, "HSE06, relaxed": 0.52}, "standard_deviation": {"r²SCAN": 0.27, "HSE06": 0.27, "DD-PBE0": 0.27, "HISS": 0.32, "HSE06, relaxed": 0.28}, "least": {"r²SCAN": 0.22, "HSE06": 0.19, "DD-PBE0": 0.2, "HISS": 0.01, "HSE06, relaxed": 0.22}, "most": {"r²SCAN": 1.23, "HSE06": 1.06, "DD-PBE0": 1.07, "HISS": 1.09, "HSE06, relaxed": 1.13}, "HSE06's_mean_by_the_metals": {"In3": "0.41 at 5 sites", "In4": "0.57 at 8 sites", "InW": "0.63 at 3 sites"}}, "log10 of the rate per second of the lowest hop found at charge +2 (the vacancy moves), at 100 °C": {"sites": 17, "mean": {"r²SCAN": 5.6, "HSE06": 5.8, "DD-PBE0": 5.8, "HISS": 5.7, "HSE06, relaxed": 5.7}, "standard_deviation": {"r²SCAN": 4.0, "HSE06": 3.7, "DD-PBE0": 3.7, "HISS": 4.2, "HSE06, relaxed": 3.9}, "note": "At 2 of the 24 sites the hop is too fast for the theory in some method, and the mean takes its formula's rate all the same, up to kT/h."}, "log10 of the rate per second of the lowest hop found at charge +2 (the vacancy moves), at 250 °C": {"sites": 17, "mean": {"r²SCAN": 7.6, "HSE06": 7.8, "DD-PBE0": 7.8, "HISS": 7.7, "HSE06, relaxed": 7.7}, "standard_deviation": {"r²SCAN": 2.9, "HSE06": 2.7, "DD-PBE0": 2.7, "HISS": 3.0, "HSE06, relaxed": 2.8}, "note": "At 2 of the 24 sites the hop is too fast for the theory in some method, and the mean takes its formula's rate all the same, up to kT/h."}, "log10 of the rate per second of the lowest hop found at charge +2 (the vacancy moves), at 400 °C": {"sites": 17, "mean": {"r²SCAN": 8.7, "HSE06": 8.9, "DD-PBE0": 8.9, "HISS": 8.8, "HSE06, relaxed": 8.8}, "standard_deviation": {"r²SCAN": 2.4, "HSE06": 2.2, "DD-PBE0": 2.2, "HISS": 2.4, "HSE06, relaxed": 2.3}, "note": "At 2 of the 24 sites the hop is too fast for the theory in some method, and the mean takes its formula's rate all the same, up to kT/h."}, "the barrier of the lowest hop found at charge 0 (the vacancy moves), in eV": {"sites": 9, "mean": {"DD-PBE0": 1.74}, "standard_deviation": {"DD-PBE0": 0.57}, "least": {"DD-PBE0": 0.97}, "most": {"DD-PBE0": 2.75}, "note": "In r²SCAN the defect would probably ionise first at 9 of them, and the hop is shallow at 7 of them, where a larger cell would probably lower its barrier."}, "log10 of the rate per second of the lowest hop found at charge 0 (the vacancy moves), at 100 °C": {"sites": 8, "mean": {"DD-PBE0": -11.1}, "standard_deviation": {"DD-PBE0": 6.9}}, "log10 of the rate per second of the lowest hop found at charge 0 (the vacancy moves), at 250 °C": {"sites": 8, "mean": {"DD-PBE0": -4.0}, "standard_deviation": {"DD-PBE0": 4.9}}, "log10 of the rate per second of the lowest hop found at charge 0 (the vacancy moves), at 400 °C": {"sites": 8, "mean": {"DD-PBE0": -0.1}, "standard_deviation": {"DD-PBE0": 3.8}}}